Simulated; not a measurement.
{"formula": "Ba2InTiTe5", "space_group": "Cmc2_1", "property": "band gap", "method": {"name": "HSE06, without phonons or spin–orbit coupling, but for the values that name the coupling", "program": "dft", "known_error": "In our tests on 44 magnetic insulators of 3d metals, HSE06 missed the measured gap, mostly an edge of absorption, by 0.7 eV on average, and was usually too wide."}, "notes": ["Whether the gap is direct is judged in the zone of the magnetic cell, which is twice as large as the crystal's primitive cell and folds its bands.", "HSE06 can hold up moments and open a false gap in a compound that is really a metal, as many with one d electron or a mixed valence are.", "That is with the moments along c, and is only an estimate, since a magnet's band edges may be other states in the two methods.", "The remaining notes are on the crystal's structure and ground state.", "r²SCAN+rVV10 can choose the wrong magnetic order, or give one to a crystal that really has none."], "caution": "The crystal's structure or ground state is in some doubt; see the notes after the results.", "structure": {"cell": {"a": 4.477, "b": 19.863, "c": 13.981}, "sites": [["Ba", "4a", 0, 0.1221, 0], ["Ba", "4a", 0, 0.1357, 0.3817], ["In", "4a", 0, 0.443, 0.253], ["Ti", "4a", 0, 0.2125, 0.6702], ["Te", "4a", 0, 0.0557, 0.6341], ["Te", "4a", 0, 0.2921, 0.0429], ["Te", "4a", 0, 0.3059, 0.3126], ["Te", "4a", 0, 0.3494, 0.6875], ["Te", "4a", 0, 0.4949, 0.9262]], "relaxed_in": "r²SCAN+rVV10", "starting_structure": "a calculated one from the Alexandria database"}, "values": {"band_gap_eV": 1.42, "gap_type": "direct", "least_direct_gap_eV": 1.42, "band_gap_with_spin_orbit_eV": 1.41}, "ground_state": {"method": "r²SCAN+rVV10", "program": "dft", "energy_above_hull_meV_per_atom": 38, "band_gap_eV": 0.75, "band_gap_with_spin_orbit_eV": 0.74, "magnetic_order": "antiferromagnetic", "kind_of_order_is_decided_in_this_method": false}, "notes_on_the_results": {"notes": ["The gap with spin–orbit coupling is HSE06's, less the 0.01 eV that the coupling takes from the gap in r²SCAN+rVV10 on this structure.", "The remaining notes are on the crystal's structure and ground state.", "The magnetic order is undecided, since the lowest states are too close to rank with confidence."]}, "run_times": {"this_property": ["HSE06 single point with band energies (36 atoms, 4 k-points, bands at 10 k-points, spin-polarised): 4.0 min on 32 vCPUs (AMD EPYC)."]}}